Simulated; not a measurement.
{"formula": "WMoTe3Se", "space_group": "P-6m2", "property": "effective masses", "method": {"name": "r²SCAN+rVV10 without spin–orbit coupling or phonons, as the bare bands' conductivity masses, averaged over each edge's carriers at 300 K", "program": "The DFT code and BoltzTraP2 26.3.1", "known_error": "In our tests on two lead chalcogenides, of whose gaps spin–orbit coupling takes much, masses without it were about four times the measured ones or more."}, "notes": ["A carrier's mass is the harmonic mean over directions.", "The distance to the next band is the least at one k-point, among the states within 0.1 eV of the edge.", "Values are capped at 50 mₑ. A heavier mass is only rough, and the interpolation's noise can make it far too light.", "The remaining notes are on the crystal's structure and ground state.", "With spin–orbit coupling a gap in r²SCAN+rVV10 is usually too narrow, so it needn't be nearer the real one than the gap without."], "caution": "Some of these results are doubtful; see the notes after them.", "values": {"electron_mass_mₑ": 0.68, "electron_masses_by_direction_mₑ": {"in the ab plane": 0.45, "along c": "over 50"}, "electron_density_of_states_mass_mₑ": 1.2, "effective_density_of_conduction_states_at_300_K_per_cm3": 3.3e+19, "conduction_bottom_at": "K", "distance_to_the_next_conduction_band_eV": 0.93, "hole_mass_mₑ": 0.79, "hole_masses_by_direction_mₑ": {"in the ab plane": 0.53, "along c": 13}, "hole_density_of_states_mass_mₑ": 1.3, "effective_density_of_valence_states_at_300_K_per_cm3": 3.5e+19, "valence_top_at": "K", "distance_to_the_next_valence_band_eV": 0.03}, "structure": {"cell": {"a": 3.478, "c": 27.853}, "sites": [["W", "2g", 0, 0, 0.2429], ["Mo", "1c", "1/3", "2/3", 0], ["Mo", "1d", "1/3", "2/3", 0.5], ["Te", "2g", 0, 0, 0.4347], ["Te", "2h", "1/3", "2/3", 0.1774], ["Te", "2h", "1/3", "2/3", 0.3083], ["Se", "2g", 0, 0, 0.0576]], "relaxed_in": "r²SCAN+rVV10", "starting_structure": "a calculated one from the Alexandria database"}, "ground_state": {"method": "r²SCAN+rVV10", "program": "dft", "energy_above_hull_meV_per_atom": 51, "magnetic_order": "none"}, "notes_on_the_results": {"notes": ["Spin–orbit coupling, which is left out, takes much of HSE06's gap, so the real masses may be far from these, and even several times lighter.", "Electrons, whose edge lies at K: 0.45 mₑ in the ab plane and over 94000 along c, with a harmonic mean of 0.68. Their density-of-states mass, with all bands and valleys, is 1.21 mₑ. At the edge's own wavevector, the next band lies 0.97 eV higher. Among the states within 0.1 eV of the edge, that vertical distance falls to about 0.93 eV.", "Spin–orbit coupling may invert these bands, which would make these masses false.", "The remaining notes are on the crystal's structure and ground state.", "In r²SCAN+rVV10, a gap as narrow as this crystal's is often half the real one, or less."]}, "run_times": {"this_property": ["r²SCAN+rVV10 single point with band energies, 5 runs (12 atoms, 162 k-points): from 11 s (bands at 52 k-points) to 99 s (bands at 320 k-points) on 16 vCPUs, summing to 2.9 min.", "r²SCAN+rVV10 single point with band energies (12 atoms, 162 k-points, bands at 1 k-point): 40 s on 4 vCPUs (Intel Xeon).", "BoltzTraP2, band interpolation and Boltzmann transport (12 atoms, 5 bands, 99 irreducible k-points): 3 s on 4 vCPUs (AMD EPYC).", "Together these used 49 vCPU-minutes."]}}